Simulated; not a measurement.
{"formula": "Tl2Ag2ThS4", "space_group": "C2/m", "property": "electric field gradients and quadrupole couplings", "method": {"name": "r²SCAN+rVV10", "program": "dft", "known_error": "In our tests on 74 crystals, 83 quadrupole couplings of various elements lay typically 10% from the measured ones, and within 25% four times in five, though small ones can be far off."}, "notes": ["The gradients are for atoms at rest. Vzz is the tensor's principal value of largest size. A coupling is the size of eQVzz/h, for the isotope's tabulated quadrupole moment Q (Stone, IAEA, INDC(NDS)-0833, 2021). A site's number counts its element's sites in the structure's order.", "Spin–orbit coupling is left out, which can move the gradients at and beside Tl and Th. In our tests it moved some heavy elements' by next to nothing, and Bi's in Bi₂Se₃ by over half.", "We haven't compared a gradient at Tl and Th with measurement, so the known error doesn't cover it.", "The remaining notes are on the crystal's structure and ground state.", "r²SCAN+rVV10 puts Cu's and Ag's filled d levels too high, so such a compound's gap is typically 0.6 to 1.1 eV too narrow, and can close."], "caution": "Some of these results are doubtful; see the notes after them.", "structure": {"cell": {"a": 15.065, "b": 4.175, "c": 7.605, "beta": 111.48}, "sites": [["Tl", "4i", 0.1392, 0, 0.5709], ["Ag", "4i", 0.3183, 0, 0.0163], ["Th", "2a", 0, 0, 0], ["S", "4i", 0.1982, 0, 0.201], ["S", "4i", 0.4907, 0, 0.2396]], "relaxed_in": "r²SCAN+rVV10", "starting_structure": "a calculated one from the Alexandria database"}, "values": {"sites": {"Tl": {"Vzz_1e21_V_per_m2": -5.12, "asymmetry": 0.04}, "Ag": {"Vzz_1e21_V_per_m2": 0.89, "asymmetry": 0.18}, "Th": {"Vzz_1e21_V_per_m2": 17.8, "asymmetry": 0.55, "isotope": "229Th", "quadrupole_coupling_size_MHz": 1342, "highest_NQR_line_MHz": 382}, "S1": {"Vzz_1e21_V_per_m2": -5.25, "asymmetry": 0.85, "Vzz_axis": "towards a neighbouring Th", "isotope": "33S", "quadrupole_coupling_size_MHz": 8.81, "highest_NQR_line_MHz": 4.9}, "S2": {"Vzz_1e21_V_per_m2": 5.28, "asymmetry": 0.18, "Vzz_axis": "towards a neighbouring Ag", "isotope": "33S", "quadrupole_coupling_size_MHz": 8.85, "highest_NQR_line_MHz": 4.45}}}, "ground_state": {"method": "r²SCAN+rVV10", "program": "dft", "energy_above_hull_meV_per_atom": 3, "magnetic_order": "none"}, "notes_on_the_results": {"notes": ["By Löwdin's projections, S1's p orbital along the axis of Vzz holds 1.59 electrons, and the two across it 1.58 each on average; S2's p orbital along the axis of Vzz holds 1.54 electrons, and the two across it 1.56 each on average. These counts move charge from anions to cations, so they compare only between sites with like neighbours, and to about 0.03 electron. In our tests an imbalance of under 0.2 electron followed the gradient poorly.", "Where the asymmetry is near 1, Vzz's sign and axis say little."]}, "run_times": {"this_property": ["r²SCAN+rVV10 single point with electric field gradients (9 atoms, 200 k-points): 15 s on 16 vCPUs (Intel Xeon).", "r²SCAN+rVV10 single point (9 atoms, 200 k-points): 13 s on 16 vCPUs (Intel Xeon).", "Together these used 7.5 vCPU-minutes."]}}